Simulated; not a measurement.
{"material": "amorphous In₃₉Zn₃₂Sn₂₉ oxide", "family": "amorphous oxide semiconductors", "design": {"base": "Zn", "second": "Sn", "second_percent": 29, "third": "In", "third_percent": 39, "fourth": null, "fourth_percent": 0}, "nominal_atomic_percent": {"In": 15.69, "O": 59.76, "Sn": 11.67, "Zn": 12.88}, "method": "One cell of this glass, which learned potentials quenched from the melt and DFT then relaxed. One cell's values scatter about the glass's. Springs kept the hot anions from pairing. So fast a quench leaves more disorder than a real glass has, and the composition may really crystallise or unmix. VASP then calculated the cells in r²SCAN+rVV10 at one k-point, without spin. A cell counts as relaxed if no force is over 0.15 eV/Å. A learned potential proposes how the ions follow a strain or a field, and directions in which it slides are pinned. That can leave one cell's modulus a fifth too high. The moduli are Voigt's averages, an upper bound. Neighbours are counted within 1.32 times the cation's usual distance to its three nearest anions, and their means are over the cations. The mean bond length averages each kind of bond's median. The formation energy is from the elements' crystals and molecules, whose runs had their own cutoff and k-meshes, with no correction. The electrons' responses are plain r²SCAN's. The spectrum is of independent electrons on a finer mesh, with the empty bands raised by HSE06's shift. Tauc's line is fitted where α is 30,000 to 200,000 per cm, and no gap is given where it ends well below the cells' lowest transitions. The index is at 633 nm, from ε∞ in a finite field, with that spectrum's dispersion.", "check_against_measurements": {"summary": "Against measurements on dense films and bulk glasses of oxides and oxynitrides, this method's mean error, and its root-mean-square error in a change, were: density 1% low and 5% (45 cases); Young's modulus 18% low and 21% (29 cases); index 1% high and 3% (34 cases); dielectric constant κ 3% low and 37% (76 cases); Tauc gap 13% low and 23% (31 cases, and 1 with no value). Over amorphous materials of all sorts, they were 1% high and 2% for 50 bond lengths, and 1% high and 13% for 53 coordination numbers. No formation energy or thermal conductivity was compared.", "properties": {"density": {"bar": "met", "least_change_taken_as_resolved": "12%"}, "Young's modulus": {"bar": "missed, with an error in a change of 21% (23% among films), against a bar of 11% and 64% for predicting no change", "least_change_taken_as_resolved": "26%"}, "refractive index": {"bar": "missed, with an error in a change of 4.1% among films, against a bar of 3.5% and 19% for predicting no change", "least_change_taken_as_resolved": "7%"}, "dielectric constant κ": {"bar": "missed, with an error in a change of 37% (45% among films), against a bar of 15% and 90% for predicting no change", "least_change_taken_as_resolved": "57%"}, "mean bond length": {"bar": "missed, with an error in a change of 2.7% among films, against a bar of 2% and 22% for predicting no change", "least_change_taken_as_resolved": "4%"}, "mean coordination number": {"bar": "missed, with an error in a change of 13% (15% among films), against a bar of 10% and 69% for predicting no change", "least_change_taken_as_resolved": "17%"}}}, "atoms_in_the_cell": {"In": 16, "O": 61, "Sn": 12, "Zn": 13}, "density_g_per_cm3": 6.716, "youngs_modulus_gpa": 130.434, "mean_coordination": 5.512, "mean_bond_length_angstrom": 2.097, "formation_energy_ev_per_atom": -1.745, "bulk_modulus_gpa": 128.766, "shear_modulus_gpa": 48.992, "failures": [], "structure_from_the_learned_potential": {"cubic_cell_side_angstrom": 10.808, "positions_angstrom": {"In": [[9.851, 6.167, 7.418], [0.682, 7.82, 9.829], [5.698, 7.892, 2.599], [4.588, 3.916, 7.195], [5.578, 4.841, 1.188], [1.52, 2.291, 5.339], [6.581, 8.721, 7.462], [6.146, 10.032, 0.134], [6.701, 0.115, 3.317], [8.139, 7.22, 10.643], [3.635, 9.893, 8.61], [8.429, 5.487, 2.769], [0.012, 7.525, 2.038], [1.126, 10.438, 3.297], [6.637, 1.177, 6.554], [10.381, 2.861, 8.567]], "O": [[8.038, 10.159, 4.825], [0.534, 7.058, 6.274], [6.343, 5.297, 7.449], [0.015, 1.149, 4.267], [5.052, 9.573, 3.761], [6.905, 6.49, 1.553], [9.533, 6.235, 1.108], [8.251, 7.399, 6.474], [0.229, 0.724, 1.572], [3.606, 5.546, 8.183], [8.705, 3.383, 10.187], [3.027, 3.596, 5.87], [3.356, 2.956, 8.745], [10.386, 9.54, 5.66], [6.182, 2.679, 7.871], [7.499, 8.894, 9.387], [3.009, 0.995, 4.426], [0.821, 4.628, 8.061], [7.238, 3.758, 2.138], [4.768, 8.518, 0.755], [0.111, 1.675, 6.867], [2.22, 3.315, 3.333], [10.157, 9.265, 3.008], [2.103, 9.029, 4.719], [4.895, 8.191, 8.638], [8.371, 1.19, 2.306], [10.039, 3.902, 2.217], [7.223, 7.318, 4.032], [2.183, 10.364, 10.082], [10.464, 0.966, 9.558], [7.846, 0.518, 10.532], [9.884, 6.77, 3.871], [4.329, 6.13, 2.673], [8.283, 10.796, 7.488], [9.698, 8.998, 0.126], [5.304, 10.345, 6.714], [1.677, 8.13, 0.909], [7.246, 9.398, 1.879], [0.26, 4.13, 5.221], [5.025, 0.25, 9.558], [2.947, 6.154, 5.361], [1.513, 6.17, 2.837], [2.826, 10.727, 2.155], [0.849, 3.175, 10.3], [5.834, 1.534, 4.616], [3.051, 2.134, 0.606], [5.384, 7.597, 6.073], [6.716, 5.772, 9.946], [1.265, 5.792, 10.631], [2.583, 10.409, 6.845], [8.945, 4.219, 7.607], [5.343, 4.613, 5.117], [6.025, 3.21, 10.516], [10.611, 9.144, 8.373], [7.897, 4.724, 4.685], [2.271, 8.073, 8.208], [5.636, 1.062, 1.636], [8.32, 2.064, 5.559], [9.731, 6.645, 9.35], [4.72, 3.457, 2.762], [3.892, 5.363, 0.016]], "Sn": [[9.542, 0.541, 5.843], [1.093, 8.974, 6.828], [9.155, 10.24, 9.311], [3.63, 4.714, 4.039], [2.352, 4.518, 9.513], [7.463, 2.222, 0.784], [8.935, 8.357, 4.633], [6.677, 6.108, 5.624], [3.869, 10.159, 5.216], [3.726, 1.721, 2.473], [7.256, 4.132, 8.889], [1.313, 1.213, 10.791]], "Zn": [[0.64, 4.512, 3.331], [9.249, 3.729, 5.656], [3.777, 7.114, 7.07], [1.533, 7.148, 4.498], [3.115, 9.456, 0.785], [2.755, 6.408, 1.273], [10.428, 4.611, 0.355], [4.909, 6.514, 9.545], [6.477, 3.267, 3.992], [9.128, 10.246, 1.561], [4.505, 2.032, 9.99], [10.073, 2.066, 2.669], [1.653, 5.076, 6.404]]}}, "structure_relaxed_by_dft": {"cubic_cell_side_angstrom": 10.795, "positions_angstrom": {"In": [[9.827, 6.157, 7.419], [0.685, 7.816, 9.823], [5.689, 7.877, 2.59], [4.583, 3.917, 7.185], [5.569, 4.831, 1.186], [1.523, 2.274, 5.344], [6.579, 8.721, 7.446], [6.137, 10.017, 0.124], [6.69, 0.111, 3.305], [8.127, 7.219, 10.64], [3.628, 9.886, 8.594], [8.425, 5.466, 2.767], [0.013, 7.517, 2.038], [1.122, 10.419, 3.291], [6.615, 1.177, 6.54], [10.375, 2.859, 8.554]], "O": [[8.017, 10.148, 4.822], [0.531, 7.042, 6.282], [6.335, 5.296, 7.436], [0.011, 1.142, 4.268], [5.049, 9.553, 3.749], [6.896, 6.474, 1.556], [9.518, 6.232, 1.115], [8.239, 7.395, 6.471], [0.221, 0.723, 1.573], [3.601, 5.544, 8.172], [8.704, 3.383, 10.187], [3.034, 3.58, 5.854], [3.348, 2.952, 8.726], [10.369, 9.524, 5.656], [6.18, 2.68, 7.859], [7.493, 8.884, 9.376], [3.004, 0.98, 4.425], [0.819, 4.617, 8.053], [7.233, 3.748, 2.137], [4.765, 8.493, 0.738], [0.111, 1.659, 6.867], [2.226, 3.287, 3.322], [10.137, 9.253, 3.01], [2.1, 9.002, 4.707], [4.901, 8.197, 8.628], [8.354, 1.188, 2.313], [10.015, 3.898, 2.215], [7.219, 7.313, 4.023], [2.177, 10.352, 10.063], [10.451, 0.966, 9.546], [7.834, 0.525, 10.512], [9.887, 6.757, 3.88], [4.32, 6.132, 2.669], [8.269, 10.785, 7.48], [9.703, 8.985, 0.129], [5.282, 10.335, 6.705], [1.675, 8.131, 0.923], [7.241, 9.374, 1.864], [0.272, 4.109, 5.216], [5.022, 0.256, 9.535], [2.94, 6.148, 5.346], [1.509, 6.149, 2.827], [2.817, 10.716, 2.147], [0.853, 3.177, 10.292], [5.815, 1.531, 4.605], [3.043, 2.134, 0.608], [5.374, 7.602, 6.053], [6.716, 5.771, 9.932], [1.263, 5.804, 10.613], [2.564, 10.4, 6.834], [8.93, 4.205, 7.603], [5.341, 4.619, 5.1], [6.021, 3.209, 10.495], [10.596, 9.134, 8.364], [7.893, 4.722, 4.685], [2.273, 8.063, 8.204], [5.627, 1.056, 1.623], [8.303, 2.061, 5.55], [9.717, 6.63, 9.35], [4.718, 3.458, 2.75], [3.884, 5.351, 0.015]], "Sn": [[9.524, 0.537, 5.837], [1.088, 8.957, 6.823], [9.143, 10.228, 9.301], [3.625, 4.709, 4.026], [2.353, 4.521, 9.503], [7.459, 2.222, 0.782], [8.923, 8.347, 4.631], [6.667, 6.108, 5.615], [3.859, 10.127, 5.205], [3.723, 1.722, 2.474], [7.249, 4.132, 8.879], [1.309, 1.212, 10.781]], "Zn": [[0.646, 4.488, 3.317], [9.243, 3.721, 5.641], [3.771, 7.113, 7.058], [1.5, 7.125, 4.492], [3.119, 9.441, 0.783], [2.754, 6.406, 1.274], [10.402, 4.614, 0.336], [4.908, 6.525, 9.539], [6.478, 3.26, 3.992], [9.126, 10.243, 1.562], [4.497, 2.032, 9.985], [10.051, 2.068, 2.679], [1.654, 5.074, 6.4]]}}, "run_times": ["melt and quench on the learned potential PET-MAD-S 1.6 (with VASP's single points, to correct its pressure), 6 runs (99 to 102 atoms): 3,509 to 5,513 s each on 16 vCPUs (AMD EPYC).", "r²SCAN+rVV10 relaxation in VASP, 6 runs (99 to 102 atoms): 669 to 3,440 s each on 16 vCPUs (AMD EPYC, Intel Xeon).", "r²SCAN response to a field in VASP, 4 runs (99 to 102 atoms): 2,951 to 3,976 s each on 16 vCPUs (AMD EPYC).", "r²SCAN+rVV10 force constants in VASP, 4 runs (99 to 102 atoms): 1,976 to 5,141 s each on 16 vCPUs (AMD EPYC, Intel Xeon).", "r²SCAN+rVV10 elastic constants in VASP, 5 runs (102 atoms): 2,543 to 3,216 s each on 16 vCPUs (AMD EPYC, Intel Xeon).", "HSE06 levels in VASP, 4 runs (99 to 102 atoms): 366 to 419 s each on 16 vCPUs (AMD EPYC).", "r²SCAN optical spectrum in VASP, 4 runs (99 to 102 atoms): 1,652 to 2,757 s each on 16 vCPUs (AMD EPYC).", "r²SCAN+rVV10 elastic constants in VASP, with no result: 3,113 s on 16 vCPUs (AMD EPYC)."]}